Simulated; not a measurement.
{"formula": "Ag5Pb2O6", "space_group": "P-31m", "property": "relaxed structure and formation energy", "method": {"name": "r²SCAN", "program": "dft", "known_error": "On oxides and halides in our tests, it missed measured formation enthalpies by 0.07 eV per atom and volumes by 1% on average. Its competing phases and elements may have used one too. Put on one zero, their energies agreed within 0.13 meV per atom in nine of ten, but about one magnetic run in fifty ended in another state."}, "notes": ["The values with spin–orbit coupling rest on a further run, with no atom moved. All the others leave it out. In our tests on four compounds of Pb, formation energies lay 0.12 eV per atom below measured enthalpies on average without the coupling, and 0.03 below with it.", "The hull is built from a list of measured and predicted phases of these elements, in the same method. Most of those were relaxed by a learned potential and then loosely by DFT, which in a few left the potential's cell as it was.", "In our tests the cohesive energies of 22 transition metals missed by 0.4 eV per atom on average, and a compound carries its elements' errors in proportion.", "Without spin–orbit coupling, which lowers free atoms of Tl, Pb, Bi and Po, the cohesive energy is too high.", "The states at the Fermi level are averaged over about 0.1 eV.", "A label such as Ag1 counts that element's sites, in the structure's order.", "The formation energy is relative to fcc Ag, fcc Pb and O₂ molecules."], "values": {"formation_energy_eV_per_atom": -0.571, "energy_above_hull_meV_per_atom": 0, "cohesive_energy_eV_per_atom": 3.42, "band_gap_eV": 0.0, "states_at_fermi_level_per_eV_per_atom": 0.1, "unenhanced_sommerfeld_coefficient_mJ_per_K2_per_mol_of_atoms": 0.22, "density_g_per_cm3": 8.8, "volume_Å3_per_atom": 15.24, "magnetic_order": "none", "formation_energy_with_spin_orbit_eV_per_atom": -0.529, "band_gap_with_spin_orbit_eV": 0.0, "states_at_fermi_level_with_spin_orbit_per_eV_per_atom": 0.1, "dimensions_of_bonding": 3, "is_polar": false, "nearest_neighbours_Å": {"Ag–O": 2.12, "Pb–O": 2.24}, "neighbours": {"Ag1": "3 O at 2.31 Å and 1 Ag at 2.91 Å [AgO₃, with angles of 115°]", "Ag2": "2 O at 2.12 Å (180° apart) and 4 Ag at 2.97 Å", "Pb": "6 O at 2.24 Å [PbO₆ octahedron, angles 80 to 97°]", "O": "2 Ag at 2.12 and 2.31 Å and 2 Pb at 2.24 Å"}, "shortest_distances_of_other_pairs_Å": {"Pb–Pb": 3.43, "Ag–Pb": 3.66}, "lowest_mixture_of_other_formulas": [{"formula": "Ag33Pb14O42", "space_group": "P-1", "share_of_atoms": 0.925, "formation_energy_eV_per_atom": -0.575, "structure_is_from": "the Materials Project"}, {"formula": "Ag2PbO2", "space_group": "C2/c", "share_of_atoms": 0.042, "formation_energy_eV_per_atom": -0.634, "structure_is_from": "the Materials Project"}, {"formula": "Ag3O", "space_group": "P-31m", "share_of_atoms": 0.033, "formation_energy_eV_per_atom": -0.128, "structure_is_from": "the Materials Project"}], "energy_above_that_mixture_meV_per_atom": -9}, "measured": ["Measured at an unlisted temperature: a = 5.941 Å and c = 6.435 Å (Yoshii et al., Journal of Solid State Chemistry, 2006; COD 1509924). The relaxed volume is 0.7% larger. In the measured cell, the relaxed fractional coordinates put every atom within 0.11 Å of its measured place.", "The measured Debye temperature is 186 K, from heat capacity below 3.3 K, on single crystals (Yonezawa and Maeno, arXiv:cond-mat/0409184, 2004).", "The measured electron–phonon coupling is 0.288, with μ* taken as 0.1, from Tc by McMillan's formula, on single crystals (Yonezawa and Maeno, arXiv:cond-mat/0409184, 2004).", "The measured superconducting critical temperature is 0.0524 K (quoted by Sinn et al., arXiv:1703.09900, 2017).", "The measured Sommerfeld coefficient is 3.42 mJ/K² per mole of formula units, below 3.3 K, from the heat capacity, on single crystals (Yonezawa and Maeno, arXiv:cond-mat/0409184, 2004).", "Measured: Sommerfeld coefficient 0.263 mJ/(K² mol of atoms) (below 3.3 K, from the heat capacity, on single crystals).", "Measured: Sommerfeld coefficient 0.263 mJ/(K²·mol of atoms) (single crystal, specific heat).", "Measured: band gap 0 eV (a metal, no gap).", "Measured: volume 15.13 Å³/atom (diffraction).", "Measured: volume 15.03 Å³/atom (diffraction)."], "structure": {"cell": {"a": 5.947, "c": 6.468}, "sites": [["Ag", "2e", 0, 0, 0.2251], ["Ag", "3f", 0.5, 0, 0], ["Pb", "2d", "1/3", "2/3", 0.5], ["O", "6k", 0.3783, 0, 0.3085]], "relaxed_in": "r²SCAN", "before_relaxation": {"source": "a calculated one from the Materials Project", "space_group": "P31m", "cell": {"a": 6.066, "c": 6.529}, "sites": [["Ag", "1a", 0, 0, 0], ["Ag", "1a", 0, 0, 0.4639], ["Ag", "3c", 0.4991, 0, 0.2163], ["Pb", "2b", "1/3", "2/3", 0.7174], ["O", "3c", 0.3782, 0, 0.525], ["O", "3c", 0.6239, 0, 0.9086]]}}, "notes_on_the_results": {"notes": ["DFT reaches this structure both by itself and after a learned potential has taken the relaxation's first steps. No distortion of lower symmetry was looked for, except any that an order of spins or orbitals brings, so the crystal may be unstable against one.", "The crystal's relaxation began in space group P31m with 13 atoms in the primitive cell, and ended within 0.03 Å of the higher symmetry of space group P-31m.", "Through its 3 O, Ag1 shares corners with 3 Ag (Ag–O–Ag 96°) and 6 Pb. Through its 2 O, Ag2 shares corners with 2 Ag (Ag–O–Ag 96°) and 4 Pb. Through its 6 O, Pb shares edges with 3 Pb, and corners with 12 Ag.", "No other structure of this formula was found to lie lower.", "The relaxed crystal is itself among the listed phases, one from the Materials Project, and the Materials Project or the COD lists a sample in its space group.", "No lower state came from starting with parallel or opposed spins."]}, "run_times": {"relaxation_and_ground_state": ["The learned potential PET-MAD, first guess at the structure, which DFT may not use (13 atoms): 17 s on 4 vCPUs (AMD EPYC).", "r²SCAN single point, 8 runs (13 atoms): from 10 s (5×5×5 k-mesh, light settings) to 19 s (5×5×5 k-mesh, spin-polarised, light settings) on 4 vCPUs (AMD EPYC), summing to 2.2 min.", "r²SCAN single point, 4 runs (spin-polarised, light settings): from 12 s (13 atoms, 5×5×5 k-mesh) to 33 s (26 atoms, 96 k-points) on 16 vCPUs (AMD EPYC), summing to 82 s.", "r²SCAN relaxation, 2 runs (13 atoms): 17 s (648 k-points, 2 steps) and 22 s (294 k-points, 7 steps) on 16 vCPUs (AMD EPYC).", "r²SCAN relaxation (13 atoms, 81 k-points, 5 steps): 23 s on 4 vCPUs (AMD EPYC).", "r²SCAN single point with band energies (13 atoms, 294 k-points, bands at 150 k-points): 20 s on 16 vCPUs (AMD EPYC).", "r²SCAN single point with density of states (13 atoms, 5×5×5 k-mesh, 10×10×10 k-mesh for the density of states): 15 s on 16 vCPUs (AMD EPYC).", "r²SCAN+SOC single point with density of states (13 atoms, 5×5×5 k-mesh, 10×10×10 k-mesh for the density of states): 31 s on 16 vCPUs (AMD EPYC).", "Together these used 61 vCPU-minutes."]}}